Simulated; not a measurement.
{"formula": "NiSO4", "space_group": "Pnma", "property": "refractive index and optical absorption", "method": {"name": "r²SCAN+U by independent particles, moved to HSE06's gap, without excitons, local fields, phonons or spin–orbit coupling", "program": "dft", "known_error": "We have no test on magnets, and in our tests on 54 other crystals with direct gaps over 1.2 eV, it missed the refractive index measured below the gap by 3% on average."}, "notes": ["In a magnet one shift for all transitions is crude, and those within an ion's own shell, which colour many such crystals, are missing.", "The onsets share the error of HSE06's gap. In our tests on 44 magnetic insulators of 3d metals, HSE06 missed the measured gap, mostly an edge of absorption, by 0.7 eV on average, and was usually too wide.", "Coordinates of k are in the reciprocal axes of the conventional cell.", "The remaining notes are on the crystal's structure and ground state.", "In our tests on oxides of divalent Mn or Ni, the gap in r²SCAN with a U was mostly too narrow, by up to 1.8 eV.", "r²SCAN+U can choose the wrong magnetic order, or give one to a crystal that really has none."], "values": {"refractive_index_at_long_wavelengths": 1.72, "electronic_permittivity": 2.96, "refractive_index_at_589_nm": 1.74, "refractive_index_at_589_nm_by_polarisation": {"along a": 1.73, "along b": 1.76, "along c": 1.73}, "birefringence_at_long_wavelengths": 0.03, "birefringence_at_589_nm": 0.032, "abbe_number": 56, "onset_of_direct_absorption_at_1_per_μm_eV": 5.2, "onset_above_band_gap_eV": 0.03, "onset_of_direct_absorption_at_10_per_μm_eV": 5.77, "direct_absorption_at_589_nm_per_μm": 0, "efficiency_of_an_ideal_solar_cell_0.5_μm_thick_by_direct_absorption_percent": 0.0}, "measured": ["Measured on NiSO4 (Cmcm): refractive index 1.695 (powder, at 589 nm, least principal value, grain immersion in white light).", "Measured on NiSO4 (Cmcm): refractive index 1.723 (powder, at 589 nm, greatest principal value, grain immersion in white light)."], "structure": {"cell": {"a": 8.58, "b": 6.508, "c": 4.735}, "sites": [["Ni", "4a", 0, 0, 0], ["S", "4c", 0.1782, 0.25, 0.4775], ["O", "4c", 0.1262, 0.25, 0.7787], ["O", "4c", 0.3537, 0.25, 0.4557], ["O", "8d", 0.1245, 0.0614, 0.3421]], "relaxed_in": "r²SCAN+U (U = 2.4 eV on Ni)", "starting_structure": "a guess, made by putting other elements into another crystal's structure, and relaxing or resizing it with learned potentials"}, "ground_state": {"method": "r²SCAN+U", "program": "dft", "energy_above_hull_meV_per_atom": 8, "magnetic_order": "antiferromagnetic"}, "notes_on_the_results": {"notes": ["Every transition is moved up by 1.30 eV, which makes the least direct gap 5.17 eV, as in HSE06. That is also its band gap.", "The transition across r²SCAN+U's least direct gap, at the zone-boundary point k = (0, 0.5, 0), is weak: its Kane energy 2|p|²/m is 0.14 eV, as a mean over polarisations (0.29 along a, 0.14 along b and 0.00 along c). No transition at that point up to 3.0 eV higher has a mean Kane energy of 1 eV.", "Some polarisation reaches 1 per μm at 5.17 eV, and at 5.33 eV all of them do, a spread of 0.16 eV. By axis, it is first reached at 5.17 eV along a, 5.33 eV along b and 5.32 eV along c.", "Up to 12 eV, the mean ε₂, smoothed by 0.1 eV, has peaks of 1.2 at 6.3 eV and 4.1 at 11.6 eV.", "The remaining notes are on the crystal's structure and ground state.", "The crystal lies 8 meV per atom above another structure of this formula, a measured one (COD 2310561) in space group Cmcm."]}, "run_times": {"this_property": ["HSE06 single point with band energies (24 atoms, 24 k-points, bands at 4 k-points, spin-polarised): 1.8 min on 16 vCPUs (Intel Xeon).", "r²SCAN+U single point with independent-particle optics (24 atoms, 144 k-points, 72-point k-mesh for the optics, 178 bands, k·p interpolation between the k-points, spin-polarised): 1.9 min on 16 vCPUs (Intel Xeon).", "r²SCAN+U single point with independent-particle optics (24 atoms, 144 k-points, 1 k-point for the optics, 58 empty bands, spin-polarised): 1.9 min on 16 vCPUs (Intel Xeon).", "Together these used 90 vCPU-minutes."]}}